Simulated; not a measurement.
{"formula": "TiTa", "space_group": "P2_1/m", "property": "magnetic ground state among collinear orders", "method": {"name": "r²SCAN", "program": "dft", "known_error": "On metals with no moment on V to Ni or in an f shell in our tests, it told rightly whether a magnet has a net moment or is an antiferromagnet in 4 of 7, gave moments to 7 of 18 that have no magnetic order, and made weak magnets' moments several times too large. Its competing phases and elements may have used any of our builds. Put on one zero, their energies agreed within 0.13 meV per atom in nine of ten, but about one magnetic run in fifty ended in another state."}, "notes": ["The moments are spins alone, and a site's is that within a sphere whose radius is about 0.4 of its atom's shortest bond.", "A label such as Ti1 counts that element's sites, in the structure's order.", "The values with spin–orbit coupling rest on a further run, with no atom moved and the spins started along c. All the others leave it out.", "The polarisation is averaged over about 0.1 eV."], "caution": "Some of these results are doubtful; see the notes after them.", "structure": {"cell": {"a": 5.722, "b": 4.613, "c": 8.012, "beta": 91.32}, "sites": [["Ti", "2e", 0.0132, 0.25, 0.0861], ["Ti", "2e", 0.5149, 0.25, 0.088], ["Ti", "2e", 0.7542, 0.25, 0.7516], ["Ta", "2e", 0.2538, 0.25, 0.7588], ["Ta", "2e", 0.4196, 0.25, 0.4225], ["Ta", "2e", 0.9197, 0.25, 0.4176]], "relaxed_in": "r²SCAN", "starting_structure": "a calculated one from the Open Quantum Materials Database"}, "values": {"magnetic_order": "ferrimagnetic", "kind_of_order_is_decided_in_this_method": false, "net_moment_μB_per_formula_unit": 0.03, "magnetisation_T": 0.011, "site_moments_μB": {"Ti1": -0.16, "Ti2": -0.19, "Ti3": 0.28, "Ta1": 0.14}, "spin_polarisation_at_fermi_level_percent": 4, "with_spin_orbit": {"sizes_of_spin_moments_μB": {"Ti": {"from": 0.16, "to": 0.29}, "Ta": {"from": 0.01, "to": 0.14}}}, "without_it_on_the_same_k_points": {"sizes_of_spin_moments_μB": {"Ti": {"from": 0.16, "to": 0.31}, "Ta": {"from": 0.01, "to": 0.15}}}, "list_of_orders": [{"order": "the ground state's order (spins opposed in none of the Ti1–Ti1 pairs at 2.69 Å and all of the Ta1–Ti2 pairs at 2.92 Å)", "energy_meV_per_magnetic_atom": 0}, {"order": "spins opposed in all of the Ti1–Ti1 pairs at 2.69 Å (0.2 μB on only 2/3 of the Ti and no moment on Ta)", "energy_meV_per_magnetic_atom": 0.6}, {"order": "no moments", "energy_meV_per_magnetic_atom": 1.0}]}, "ground_state": {"method": "r²SCAN", "program": "dft", "energy_above_hull_meV_per_atom": 58}, "notes_on_the_results": {"notes": ["Another order lies about as low in the rougher runs, and the net moment is small, so the kind of order isn't decided.", "By their coarse meshes of k-points, the list's energies can be several meV off.", "Spins are parallel out to 2.87 Å, and opposed in all of the Ta1–Ti2 pairs at 2.92 Å and in all of the Ti1–Ti3 pairs at 2.95 Å. DFT often gives a metal weak moments that the real one lacks, so this one's may not be real.", "This is the lowest state found from 50 collinear starts. The list's distances and energies, per magnetic atom, are from rougher runs with fewer k-points, on the structure relaxed from parallel spins. Some spins of a parallel start turned over by themselves, so there is no relaxed parallel state to compare with. The atoms that count as magnetic here are all of the Ti and 1/3 of the Ta."]}}